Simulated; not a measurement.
{"formula": "BeCl2", "space_group": "Ibam", "property": "relaxed structure and ground state", "method": {"name": "PBEsol", "program": "dft", "in_general": "The crystal is relaxed with density functional theory in a plane-wave PAW code, using PBEsol, a GGA functional, with spin. DFT starts from a learned potential's guess (PET-MAD or PET-OMat) where that lies near the starting structure, and from the starting structure too where the guess goes far. A few collinear magnetic orders are tried wherever a moment survives, and the relaxation keeps the starting symmetry unless such an order lowers it. All this is at 0 K, for perfectly ordered crystals, without zero-point energy, spin–orbit coupling, a Hubbard U or long-range dispersion forces."}, "values": {"volume_Å3_per_atom": 25.89, "density_g_per_cm3": 1.71, "formation_energy_eV_per_atom": -1.483, "band_gap_eV": 6.3, "least_direct_gap_eV": 6.47, "magnetic_order": "none"}, "structure": {"cell": {"a": 5.693, "b": 10.499, "c": 5.197}, "sites": [["Be", "4a", 0, 0, 0.25], ["Cl", "8j", 0.1924, 0.1044, 0]], "relaxed_in": "PBEsol", "starting_structure": "a measured one from the Crystallography Open Database", "before_relaxation": {"space_group": "Ibam", "cell": {"a": 5.285, "b": 9.807, "c": 5.227}, "sites": [["Be", "4a", 0, 0, 0.25], ["Cl", "8j", 0.207, 0.1117, 0]]}}, "measured": ["Measured at an unlisted temperature: a = 5.285 Å, b = 9.807 Å and c = 5.227 Å (Zhurnal Neorganicheskoi Khimii 45, 1619, 2000; COD 1526848). The relaxed volume is 14.7% larger. In the measured cell, the relaxed fractional coordinates put every atom within 0.11 Å of its measured place."], "notes_on_the_results": {"notes": ["Relaxed BeCl₂: space group Ibam, 6 atoms in the primitive cell, 25.89 Å³ per atom, 1.71 g/cm³", "Neighbours: Be has 4 Cl at 2.02 Å [BeCl₄ tetrahedron, angles 100 to 114°]. Cl has 2 Be at 2.02 Å (80° apart). The shortest Be–Be distance is 2.60 Å.", "The strongest bonds, judged by their lengths, form chains, and the shortest contact between those is Cl–Cl at 4.07 Å.", "Formation energy: −1.483 eV per atom, from hcp Be (space group P6_3/mmc) and Cl₂ molecules.", "Magnetism: no moments survive from a start with parallel spins.", "Band gap (PBEsol): 6.30 eV, indirect, from a point near k = (0.52, 0, 0) to Γ. The least direct gap is 6.47 eV, at Γ. Here k is in the reciprocal axes of the conventional cell."]}, "run_times": {"this_calculation": ["PBEsol single point (6 atoms, 72 k-points, spin-polarised): 8 s on 4 vCPUs (Intel Xeon).", "PBEsol relaxation, 3 runs (6 atoms): from 6 s (72 k-points, 2 steps) to 11 s (72 k-points, 10 steps) on 4 vCPUs (AMD EPYC), summing to 24 s.", "PBEsol single point with band energies, 2 runs (6 atoms, 72 k-points): 4 s (bands at 17 k-points) and 6 s (bands at 81 k-points) on 4 vCPUs (AMD EPYC).", "Together these used 2.8 vCPU-minutes."]}}